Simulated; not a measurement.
{"material": "amorphous P₀.₉La₀.₁O₂.₄ on GaN", "family": "amorphous insulators on GaN and silicon carbide", "design": {"channel": "GaN", "host": "P", "guest": "La", "share": 0.1, "nitrogen": 0}, "what": "one periodic stack of amorphous P₀.₉La₀.₁O₂.₄ and GaN(0001), with two interfaces", "formula": "Ga120La3H18N120O86P29", "method": "Quenched from the melt with the learned potential PET-MAD, and partly relaxed in r²SCAN with the channel's inner planes held. The barriers use this stack's line-up, HSE06 edges for the channel, and dielectric-dependent PBE0 edges for the vibrating glass. The channel is two mirrored halves, whose backs are capped with hydrogen and face each other across a gap.", "check_against_measurements": {"summary": "Barriers for holes were compared with 18 photoemission values from three groups, mostly of simple oxides on GaN. A change of insulator within one group's values was 0.63 eV off, against 1.03 eV for predicting no change, but among the metal oxides alone it was hardly better than predicting no change. Barriers for electrons failed the same check (1.6 eV off, no better than no change), and oxynitrides, the interface's own dipole and the other properties are unchecked.", "properties": {"barrier for holes": {"bar": "missed, with an error in a change of 0.63 eV, where 0.5 was allowed and predicting no change gives 1.03", "least_change_taken_as_resolved": "0.65 eV"}}, "failed": {"barrier for electrons": "an error in a change of 1.63 eV, against a bar of 0.50 and 1.60 for predicting no change"}}, "known_limit": "Against 12 measured cases on GaN and SiC, ten of this method's conduction edges were within about 0.8 eV, as often high as low. MgO's was about 3 eV too low, and that of an oxide of Al and Ti 1.5 eV too high. So a change in the barrier for electrons between insulators was no better than predicting none.", "caveats": ["By our own rule, a cell is partly crystallised if its cations' strongest Bragg peak is over half a perfect crystal's. Glassy ones have 0.15 to 0.4 of it, and some lie between.", "The hybrid's gaps of these glasses can miss those of real films by about 2 eV either way. Silica's is 9.9 eV against a measured 8.9 (Afanas'ev and Stesmans, 2000), and MgO's barriers on GaN are 2.3 eV for holes and 0.1 for electrons, against a measured 1.2 and 2.8 (Supardan and colleagues, 2019)."], "quench_ps": 13.8, "partly_crystallised": false, "strongest_bragg_peak_of_the_cations": 0.213, "barriers_ev": {"electrons": 4.636, "holes": 0.83}, "r2scan_gap_at_one_k_point_ev": 1.123, "largest_force_left_ev_angstrom": 0.139, "structure_from_learned_potential": {"lattice_angstrom": [[9.567, 5.524, 0.0], [-9.567, 5.524, 0.0], [0.0, 0.0, 49.781]], "sites_fractional": [["Ga", 0.9977, 0.5001, 0.5626], ["Ga", 0.1738, 0.8385, 0.5638], ["Ga", 0.9966, 0.9952, 0.5658], ["Ga", 0.1639, 0.3319, 0.5638], ["Ga", 0.3351, 0.6677, 0.5641], ["Ga", 0.3338, 0.1647, 0.5633], ["Ga", 0.5021, 0.5029, 0.5622], ["Ga", 0.6664, 0.8338, 0.5618], ["Ga", 0.503, 0.0032, 0.5603], ["Ga", 0.6677, 0.3355, 0.5616], ["Ga", 0.8363, 0.6694, 0.5637], ["Ga", 0.8329, 0.1725, 0.5638], ["N", 0.1683, 0.6676, 0.5523], ["N", 0.3346, 0.0019, 0.5488], ["N", 0.1645, 0.1639, 0.5524], ["N", 0.3306, 0.4983, 0.551], ["N", 0.4984, 0.8331, 0.5498], ["N", 0.4984, 0.3341, 0.5512], ["N", 0.6699, 0.6683, 0.5498], ["N", 0.8341, 0.004, 0.552], ["N", 0.6682, 0.1693, 0.549], ["N", 0.8343, 0.5045, 0.5496], ["N", 0.0056, 0.8356, 0.5512], ["N", 0.0015, 0.3347, 0.5502], ["Ga", 0.1671, 0.667, 0.512], ["Ga", 0.3329, 0.0001, 0.5106], ["Ga", 0.1659, 0.1657, 0.5123], ["Ga", 0.3324, 0.4995, 0.5116], ["Ga", 0.4994, 0.8328, 0.5109], ["Ga", 0.4997, 0.3331, 0.5114], ["Ga", 0.6677, 0.6667, 0.5111], ["Ga", 0.8341, 0.0012, 0.512], ["Ga", 0.6675, 0.1672, 0.5106], ["Ga", 0.8337, 0.5013, 0.5111], ["Ga", 0.001, 0.8339, 0.5119], ["Ga", 0.0001, 0.3333, 0.5114], ["N", 0.0, 0.5, 0.4986], ["N", 0.1667, 0.8333, 0.4986], ["N", 0.0, 0.0, 0.4986], ["N", 0.1667, 0.3333, 0.4986], ["N", 0.3333, 0.6667, 0.4986], ["N", 0.3333, 0.1667, 0.4986], ["N", 0.5, 0.5, 0.4986], ["N", 0.6667, 0.8333, 0.4986], ["N", 0.5, 0.0, 0.4986], ["N", 0.6667, 0.3333, 0.4986], ["N", 0.8333, 0.6667, 0.4986], ["N", 0.8333, 0.1667, 0.4986], ["Ga", 0.0, 0.5, 0.4593], ["Ga", 0.1667, 0.8333, 0.4593], ["Ga", 0.0, 0.0, 0.4593], ["Ga", 0.1667, 0.3333, 0.4593], ["Ga", 0.3333, 0.6667, 0.4593], ["Ga", 0.3333, 0.1667, 0.4593], ["Ga", 0.5, 0.5, 0.4593], ["Ga", 0.6667, 0.8333, 0.4593], ["Ga", 0.5, 0.0, 0.4593], ["Ga", 0.6667, 0.3333, 0.4593], ["Ga", 0.8333, 0.6667, 0.4593], ["Ga", 0.8333, 0.1667, 0.4593], ["N", 0.1667, 0.6667, 0.4464], ["N", 0.3333, 1.0, 0.4464], ["N", 0.1667, 0.1667, 0.4464], ["N", 0.3333, 0.5, 0.4464], ["N", 0.5, 0.8333, 0.4464], ["N", 0.5, 0.3333, 0.4464], ["N", 0.6667, 0.6667, 0.4464], ["N", 0.8333, 1.0, 0.4464], ["N", 0.6667, 0.1667, 0.4464], ["N", 0.8333, 0.5, 0.4464], ["N", 0.0, 0.8333, 0.4464], ["N", 1.0, 0.3333, 0.4464], ["Ga", 0.1667, 0.6667, 0.4071], ["Ga", 0.3333, 1.0, 0.4071], ["Ga", 0.1667, 0.1667, 0.4071], ["Ga", 0.3333, 0.5, 0.4071], ["Ga", 0.5, 0.8333, 0.4071], ["Ga", 0.5, 0.3333, 0.4071], ["Ga", 0.6667, 0.6667, 0.4071], ["Ga", 0.8333, 1.0, 0.4071], ["Ga", 0.6667, 0.1667, 0.4071], ["Ga", 0.8333, 0.5, 0.4071], ["Ga", 0.0, 0.8333, 0.4071], ["Ga", 1.0, 0.3333, 0.4071], ["N", 0.0, 0.5, 0.3942], ["N", 0.1667, 0.8333, 0.3942], ["N", 0.0, 0.0, 0.3942], ["N", 0.1667, 0.3333, 0.3942], ["N", 0.3333, 0.6667, 0.3942], ["N", 0.3333, 0.1667, 0.3942], ["N", 0.5, 0.5, 0.3942], ["N", 0.6667, 0.8333, 0.3942], ["N", 0.5, 0.0, 0.3942], ["N", 0.6667, 0.3333, 0.3942], ["N", 0.8333, 0.6667, 0.3942], ["N", 0.8333, 0.1667, 0.3942], ["Ga", 0.0, 0.5, 0.3549], ["Ga", 0.1667, 0.8333, 0.3549], ["Ga", 0.0, 0.0, 0.3549], ["Ga", 0.1667, 0.3333, 0.3549], ["Ga", 0.3333, 0.6667, 0.3549], ["Ga", 0.3333, 0.1667, 0.3549], ["Ga", 0.5, 0.5, 0.3549], ["Ga", 0.6667, 0.8333, 0.3549], ["Ga", 0.5, 0.0, 0.3549], ["Ga", 0.6667, 0.3333, 0.3549], ["Ga", 0.8333, 0.6667, 0.3549], ["Ga", 0.8333, 0.1667, 0.3549], ["N", 0.1667, 0.6667, 0.3421], ["N", 0.3333, 1.0, 0.3421], ["N", 0.1667, 0.1667, 0.3421], ["N", 0.3333, 0.5, 0.3421], ["N", 0.5, 0.8333, 0.3421], ["N", 0.5, 0.3333, 0.3421], ["N", 0.6667, 0.6667, 0.3421], ["N", 0.8333, 1.0, 0.3421], ["N", 0.6667, 0.1667, 0.3421], ["N", 0.8333, 0.5, 0.3421], ["N", 0.0, 0.8333, 0.3421], ["N", 1.0, 0.3333, 0.3421], ["H", 0.3333, 1.0, 0.3216], ["H", 0.1667, 0.1667, 0.3216], ["H", 0.3333, 0.5, 0.3216], ["H", 0.5, 0.8333, 0.3216], ["H", 0.6667, 0.6667, 0.3216], ["H", 0.6667, 0.1667, 0.3216], ["H", 0.8333, 0.5, 0.3216], ["H", 0.0, 0.8333, 0.3216], ["H", 1.0, 0.3333, 0.3216], ["Ga", 0.9987, 0.4922, 0.9985], ["Ga", 0.164, 0.8293, 0.0008], ["Ga", 0.0055, 0.0037, 0.0029], ["Ga", 0.1699, 0.3325, 0.0027], ["Ga", 0.3374, 0.6663, 0.9999], ["Ga", 0.3358, 0.1601, 0.9985], ["Ga", 0.4979, 0.4928, 0.0011], ["Ga", 0.6729, 0.8324, 0.9981], ["Ga", 0.5025, 0.998, 0.0006], ["Ga", 0.6693, 0.333, 0.0004], ["Ga", 0.8373, 0.668, 0.9992], ["Ga", 0.8358, 0.1655, 0.003], ["N", 0.1658, 0.6608, 0.0111], ["N", 0.3326, 0.9942, 0.0127], ["N", 0.1761, 0.1682, 0.0134], ["N", 0.3355, 0.5006, 0.0134], ["N", 0.5022, 0.8323, 0.0131], ["N", 0.4996, 0.3262, 0.0127], ["N", 0.6656, 0.6611, 0.0117], ["N", 0.8338, 0.9979, 0.0136], ["N", 0.668, 0.1659, 0.013], ["N", 0.8363, 0.498, 0.0126], ["N", 0.0006, 0.833, 0.0137], ["N", 0.0023, 0.333, 0.0146], ["Ga", 0.1664, 0.6652, 0.0515], ["Ga", 0.3332, 0.9995, 0.052], ["Ga", 0.1688, 0.167, 0.0526], ["Ga", 0.334, 0.5008, 0.0526], ["Ga", 0.5005, 0.8333, 0.052], ["Ga", 0.4997, 0.3318, 0.0521], ["Ga", 0.6669, 0.6665, 0.0516], ["Ga", 0.8325, 0.9989, 0.0526], ["Ga", 0.6665, 0.1667, 0.0524], ["Ga", 0.8342, 0.4997, 0.0518], ["Ga", 0.9997, 0.8325, 0.0526], ["Ga", 0.0003, 0.3342, 0.053], ["N", 0.0, 0.5, 0.065], ["N", 0.1667, 0.8333, 0.065], ["N", 0.0, 0.0, 0.065], ["N", 0.1667, 0.3333, 0.065], ["N", 0.3333, 0.6667, 0.065], ["N", 0.3333, 0.1667, 0.065], ["N", 0.5, 0.5, 0.065], ["N", 0.6667, 0.8333, 0.065], ["N", 0.5, 0.0, 0.065], ["N", 0.6667, 0.3333, 0.065], ["N", 0.8333, 0.6667, 0.065], ["N", 0.8333, 0.1667, 0.065], ["Ga", 0.0, 0.5, 0.1043], ["Ga", 0.1667, 0.8333, 0.1043], ["Ga", 0.0, 0.0, 0.1043], ["Ga", 0.1667, 0.3333, 0.1043], ["Ga", 0.3333, 0.6667, 0.1043], ["Ga", 0.3333, 0.1667, 0.1043], ["Ga", 0.5, 0.5, 0.1043], ["Ga", 0.6667, 0.8333, 0.1043], ["Ga", 0.5, 0.0, 0.1043], ["Ga", 0.6667, 0.3333, 0.1043], ["Ga", 0.8333, 0.6667, 0.1043], ["Ga", 0.8333, 0.1667, 0.1043], ["N", 0.1667, 0.6667, 0.1172], ["N", 0.3333, 1.0, 0.1172], ["N", 0.1667, 0.1667, 0.1172], ["N", 0.3333, 0.5, 0.1172], ["N", 0.5, 0.8333, 0.1172], ["N", 0.5, 0.3333, 0.1172], ["N", 0.6667, 0.6667, 0.1172], ["N", 0.8333, 1.0, 0.1172], ["N", 0.6667, 0.1667, 0.1172], ["N", 0.8333, 0.5, 0.1172], ["N", 0.0, 0.8333, 0.1172], ["N", 1.0, 0.3333, 0.1172], ["Ga", 0.1667, 0.6667, 0.1565], ["Ga", 0.3333, 1.0, 0.1565], ["Ga", 0.1667, 0.1667, 0.1565], ["Ga", 0.3333, 0.5, 0.1565], ["Ga", 0.5, 0.8333, 0.1565], ["Ga", 0.5, 0.3333, 0.1565], ["Ga", 0.6667, 0.6667, 0.1565], ["Ga", 0.8333, 1.0, 0.1565], ["Ga", 0.6667, 0.1667, 0.1565], ["Ga", 0.8333, 0.5, 0.1565], ["Ga", 0.0, 0.8333, 0.1565], ["Ga", 1.0, 0.3333, 0.1565], ["N", 0.0, 0.5, 0.1694], ["N", 0.1667, 0.8333, 0.1694], ["N", 0.0, 0.0, 0.1694], ["N", 0.1667, 0.3333, 0.1694], ["N", 0.3333, 0.6667, 0.1694], ["N", 0.3333, 0.1667, 0.1694], ["N", 0.5, 0.5, 0.1694], ["N", 0.6667, 0.8333, 0.1694], ["N", 0.5, 0.0, 0.1694], ["N", 0.6667, 0.3333, 0.1694], ["N", 0.8333, 0.6667, 0.1694], ["N", 0.8333, 0.1667, 0.1694], ["Ga", 0.0, 0.5, 0.2087], ["Ga", 0.1667, 0.8333, 0.2087], ["Ga", 0.0, 0.0, 0.2087], ["Ga", 0.1667, 0.3333, 0.2087], ["Ga", 0.3333, 0.6667, 0.2087], ["Ga", 0.3333, 0.1667, 0.2087], ["Ga", 0.5, 0.5, 0.2087], ["Ga", 0.6667, 0.8333, 0.2087], ["Ga", 0.5, 0.0, 0.2087], ["Ga", 0.6667, 0.3333, 0.2087], ["Ga", 0.8333, 0.6667, 0.2087], ["Ga", 0.8333, 0.1667, 0.2087], ["N", 0.1667, 0.6667, 0.2215], ["N", 0.3333, 1.0, 0.2215], ["N", 0.1667, 0.1667, 0.2215], ["N", 0.3333, 0.5, 0.2215], ["N", 0.5, 0.8333, 0.2215], ["N", 0.5, 0.3333, 0.2215], ["N", 0.6667, 0.6667, 0.2215], ["N", 0.8333, 1.0, 0.2215], ["N", 0.6667, 0.1667, 0.2215], ["N", 0.8333, 0.5, 0.2215], ["N", 0.0, 0.8333, 0.2215], ["N", 1.0, 0.3333, 0.2215], ["H", 0.3333, 1.0, 0.242], ["H", 0.1667, 0.1667, 0.242], ["H", 0.3333, 0.5, 0.242], ["H", 0.5, 0.8333, 0.242], ["H", 0.6667, 0.6667, 0.242], ["H", 0.6667, 0.1667, 0.242], ["H", 0.8333, 0.5, 0.242], ["H", 0.0, 0.8333, 0.242], ["H", 1.0, 0.3333, 0.242], ["O", 0.1286, 0.5611, 0.7319], ["O", 0.2532, 0.7137, 0.9003], ["P", 0.9234, 0.8212, 0.6192], ["O", 0.607, 0.8512, 0.9641], ["P", 0.6587, 0.3523, 0.9332], ["O", 0.727, 0.1943, 0.7914], ["O", 0.3229, 0.6454, 0.6975], ["P", 0.8026, 0.5588, 0.7157], ["O", 0.8212, 0.2127, 0.5994], ["O", 0.9346, 0.0919, 0.7545], ["O", 0.1395, 0.8175, 0.9637], ["O", 0.5031, 0.5338, 0.5989], ["O", 0.5397, 0.6432, 0.9346], ["O", 0.6984, 0.3531, 0.5978], ["P", 0.0536, 0.2004, 0.8332], ["O", 0.5306, 0.674, 0.64], ["O", 0.6117, 0.2796, 0.7558], ["O", 0.343, 0.1342, 0.6002], ["O", 0.0055, 0.2613, 0.9245], ["La", 0.8056, 0.2539, 0.6774], ["P", 0.9779, 0.2208, 0.737], ["O", 0.9511, 0.1882, 0.7084], ["O", 0.4569, 0.9506, 0.8816], ["O", 0.5108, 0.035, 0.9637], ["P", 0.7357, 0.7272, 0.7081], ["O", 0.4118, 0.8679, 0.6706], ["P", 0.0081, 0.7302, 0.9467], ["O", 0.7787, 0.3853, 0.9159], ["O", 0.7528, 0.8356, 0.7267], ["P", 0.5048, 0.0299, 0.6601], ["O", 0.0057, 0.8847, 0.8682], ["O", 0.6757, 0.3469, 0.9634], ["O", 0.5304, 0.2625, 0.7982], ["O", 0.4076, 0.336, 0.7607], ["P", 0.5034, 0.6654, 0.6088], ["O", 0.0042, 0.4405, 0.9607], ["O", 0.1462, 0.094, 0.7736], ["P", 0.4265, 0.0738, 0.9449], ["O", 0.3878, 0.0238, 0.6398], ["O", 0.1233, 0.8766, 0.7504], ["P", 0.1292, 0.3179, 0.6309], ["O", 0.2645, 0.4144, 0.6428], ["O", 0.0119, 0.299, 0.844], ["O", 0.9926, 0.0863, 0.8907], ["P", 0.0056, 0.3042, 0.9553], ["O", 0.8586, 0.6169, 0.8761], ["La", 0.0074, 0.5305, 0.8866], ["O", 0.2357, 0.8719, 0.6], ["O", 0.0827, 0.7093, 0.8543], ["P", 0.4667, 0.2502, 0.7687], ["O", 0.8224, 0.359, 0.6392], ["O", 0.083, 0.516, 0.7803], ["O", 0.8703, 0.1806, 0.9663], ["P", 0.3599, 0.8103, 0.6992], ["O", 0.0256, 0.6561, 0.9241], ["O", 0.3549, 0.6651, 0.9619], ["O", 0.6267, 0.8, 0.5977], ["P", 0.9181, 0.9243, 0.9503], ["O", 0.791, 0.8053, 0.6376], ["O", 0.7855, 0.4519, 0.7916], ["P", 0.9108, 0.9541, 0.8688], ["O", 0.3398, 0.95, 0.9256], ["O", 0.3657, 0.6605, 0.6017], ["O", 0.89, 0.7227, 0.8288], ["P", 0.6863, 0.2992, 0.7866], ["O", 0.1889, 0.7459, 0.6982], ["O", 0.8674, 0.7103, 0.6996], ["O", 0.667, 0.5444, 0.6519], ["O", 0.9371, 0.0386, 0.8426], ["P", 0.1592, 0.5898, 0.7007], ["O", 0.8864, 0.6342, 0.9651], ["P", 0.9925, 0.0507, 0.7815], ["O", 0.9047, 0.8998, 0.7858], ["O", 0.9664, 0.4746, 0.599], ["O", 0.8534, 0.9886, 0.9313], ["O", 0.6047, 0.4592, 0.9272], ["O", 0.6589, 0.5674, 0.7189], ["O", 0.7671, 0.8619, 0.8768], ["O", 0.194, 0.2189, 0.8338], ["P", 0.4717, 0.4738, 0.9357], ["O", 0.6345, 0.0451, 0.6478], ["La", 0.9588, 0.6938, 0.7864], ["O", 0.9966, 0.2388, 0.6456], ["P", 0.068, 0.4475, 0.7547], ["O", 0.9158, 0.3212, 0.7462], ["O", 0.1421, 0.3201, 0.9659], ["P", 0.4922, 0.7463, 0.9463], ["O", 0.1298, 0.3452, 0.7474], ["O", 0.0406, 0.0378, 0.9656], ["O", 0.7772, 0.1211, 0.8997], ["O", 0.1826, 0.911, 0.7985], ["P", 0.8264, 0.3488, 0.6093], ["P", 0.3783, 0.8554, 0.9031], ["O", 0.6629, 0.7348, 0.6811], ["O", 0.5283, 0.1996, 0.926], ["P", 0.8957, 0.1139, 0.9099], ["P", 0.6687, 0.6761, 0.6519], ["O", 0.0586, 0.4776, 0.6837], ["O", 0.9612, 0.9542, 0.602], ["O", 0.8115, 0.8231, 0.9699], ["O", 0.4862, 0.8305, 0.9223], ["O", 0.7872, 0.4411, 0.6989], ["O", 0.3611, 0.085, 0.7642], ["O", 0.9965, 0.1615, 0.8007], ["O", 0.8773, 0.5832, 0.7417], ["O", 0.8523, 0.6918, 0.6002], ["O", 0.1225, 0.2935, 0.6006], ["P", 0.9539, 0.7266, 0.8557], ["P", 0.3629, 0.0111, 0.6086], ["O", 0.4531, 0.4402, 0.9658], ["O", 0.3528, 0.3998, 0.918], ["O", 0.9695, 0.8413, 0.9328], ["O", 0.4965, 0.0221, 0.5971], ["O", 0.3396, 0.1214, 0.9609], ["P", 0.2036, 0.981, 0.7718], ["O", 0.0309, 0.8307, 0.6375], ["O", 0.535, 0.1328, 0.6819], ["O", 0.4377, 0.8912, 0.7222]]}, "structure_after_r2scan": {"lattice_angstrom": [[9.567, 5.524, 0.0], [-9.567, 5.524, 0.0], [0.0, 0.0, 49.781]], "sites_fractional": [["Ga", 0.9988, 0.4991, 0.563], ["Ga", 0.1733, 0.8376, 0.5633], ["Ga", 0.9985, 0.9959, 0.5656], ["Ga", 0.1663, 0.3323, 0.5634], ["Ga", 0.3362, 0.6673, 0.564], ["Ga", 0.3341, 0.165, 0.563], ["Ga", 0.5033, 0.5031, 0.5623], ["Ga", 0.6673, 0.8339, 0.5616], ["Ga", 0.5033, 0.003, 0.5614], ["Ga", 0.6702, 0.3353, 0.563], ["Ga", 0.8372, 0.6699, 0.5638], ["Ga", 0.835, 0.1712, 0.5641], ["N", 0.1689, 0.6668, 0.5522], ["N", 0.336, 0.002, 0.5488], ["N", 0.1655, 0.1635, 0.5518], ["N", 0.3329, 0.4991, 0.5506], ["N", 0.4993, 0.8341, 0.5499], ["N", 0.5013, 0.3344, 0.5516], ["N", 0.6711, 0.6685, 0.5497], ["N", 0.8354, 0.0035, 0.5519], ["N", 0.669, 0.1687, 0.5498], ["N", 0.8351, 0.5041, 0.5501], ["N", 0.0056, 0.8353, 0.5509], ["N", 0.0025, 0.3342, 0.5502], ["Ga", 0.1671, 0.6667, 0.512], ["Ga", 0.3335, 0.0002, 0.5107], ["Ga", 0.166, 0.1656, 0.5121], ["Ga", 0.3327, 0.4997, 0.5115], ["Ga", 0.4995, 0.8333, 0.5111], ["Ga", 0.5003, 0.3333, 0.5117], ["Ga", 0.6679, 0.6668, 0.5111], ["Ga", 0.8343, 0.0013, 0.512], ["Ga", 0.6673, 0.167, 0.5111], ["Ga", 0.8337, 0.5012, 0.5114], ["Ga", 0.0008, 0.8337, 0.5118], ["Ga", 0.0002, 0.3333, 0.5114], ["N", 0.0, 0.5, 0.4986], ["N", 0.1667, 0.8333, 0.4986], ["N", 0.0, 0.0, 0.4986], ["N", 0.1667, 0.3333, 0.4986], ["N", 0.3333, 0.6667, 0.4986], ["N", 0.3333, 0.1667, 0.4986], ["N", 0.5, 0.5, 0.4986], ["N", 0.6667, 0.8333, 0.4986], ["N", 0.5, 0.0, 0.4986], ["N", 0.6667, 0.3333, 0.4986], ["N", 0.8333, 0.6667, 0.4986], ["N", 0.8333, 0.1667, 0.4986], ["Ga", 0.0, 0.5, 0.4593], ["Ga", 0.1667, 0.8333, 0.4593], ["Ga", 0.0, 0.0, 0.4593], ["Ga", 0.1667, 0.3333, 0.4593], ["Ga", 0.3333, 0.6667, 0.4593], ["Ga", 0.3333, 0.1667, 0.4593], ["Ga", 0.5, 0.5, 0.4593], ["Ga", 0.6667, 0.8333, 0.4593], ["Ga", 0.5, 0.0, 0.4593], ["Ga", 0.6667, 0.3333, 0.4593], ["Ga", 0.8333, 0.6667, 0.4593], ["Ga", 0.8333, 0.1667, 0.4593], ["N", 0.1667, 0.6667, 0.4464], ["N", 0.3333, 1.0, 0.4464], ["N", 0.1667, 0.1667, 0.4464], ["N", 0.3333, 0.5, 0.4464], ["N", 0.5, 0.8333, 0.4464], ["N", 0.5, 0.3333, 0.4464], ["N", 0.6667, 0.6667, 0.4464], ["N", 0.8333, 1.0, 0.4464], ["N", 0.6667, 0.1667, 0.4464], ["N", 0.8333, 0.5, 0.4464], ["N", 0.0, 0.8333, 0.4464], ["N", 1.0, 0.3333, 0.4464], ["Ga", 0.1667, 0.6667, 0.4071], ["Ga", 0.3333, 1.0, 0.4071], ["Ga", 0.1667, 0.1667, 0.4071], ["Ga", 0.3333, 0.5, 0.4071], ["Ga", 0.5, 0.8333, 0.4071], ["Ga", 0.5, 0.3333, 0.4071], ["Ga", 0.6667, 0.6667, 0.4071], ["Ga", 0.8333, 1.0, 0.4071], ["Ga", 0.6667, 0.1667, 0.4071], ["Ga", 0.8333, 0.5, 0.4071], ["Ga", 0.0, 0.8333, 0.4071], ["Ga", 1.0, 0.3333, 0.4071], ["N", 0.0, 0.5, 0.3942], ["N", 0.1667, 0.8333, 0.3942], ["N", 0.0, 0.0, 0.3942], ["N", 0.1667, 0.3333, 0.3942], ["N", 0.3333, 0.6667, 0.3942], ["N", 0.3333, 0.1667, 0.3942], ["N", 0.5, 0.5, 0.3942], ["N", 0.6667, 0.8333, 0.3942], ["N", 0.5, 0.0, 0.3942], ["N", 0.6667, 0.3333, 0.3942], ["N", 0.8333, 0.6667, 0.3942], ["N", 0.8333, 0.1667, 0.3942], ["Ga", 0.0, 0.5, 0.3549], ["Ga", 0.1667, 0.8333, 0.3549], ["Ga", 0.0, 0.0, 0.3549], ["Ga", 0.1667, 0.3333, 0.3549], ["Ga", 0.3333, 0.6667, 0.3549], ["Ga", 0.3333, 0.1667, 0.3549], ["Ga", 0.5, 0.5, 0.3549], ["Ga", 0.6667, 0.8333, 0.3549], ["Ga", 0.5, 0.0, 0.3549], ["Ga", 0.6667, 0.3333, 0.3549], ["Ga", 0.8333, 0.6667, 0.3549], ["Ga", 0.8333, 0.1667, 0.3549], ["N", 0.1667, 0.6667, 0.3421], ["N", 0.3333, 1.0, 0.3421], ["N", 0.1667, 0.1667, 0.3421], ["N", 0.3333, 0.5, 0.3421], ["N", 0.5, 0.8333, 0.3421], ["N", 0.5, 0.3333, 0.3421], ["N", 0.6667, 0.6667, 0.3421], ["N", 0.8333, 1.0, 0.3421], ["N", 0.6667, 0.1667, 0.3421], ["N", 0.8333, 0.5, 0.3421], ["N", 0.0, 0.8333, 0.3421], ["N", 1.0, 0.3333, 0.3421], ["H", 0.3333, 1.0, 0.3216], ["H", 0.1667, 0.1667, 0.3216], ["H", 0.3333, 0.5, 0.3216], ["H", 0.5, 0.8333, 0.3216], ["H", 0.6667, 0.6667, 0.3216], ["H", 0.6667, 0.1667, 0.3216], ["H", 0.8333, 0.5, 0.3216], ["H", 0.0, 0.8333, 0.3216], ["H", 1.0, 0.3333, 0.3216], ["Ga", 0.9969, 0.4946, 0.9997], ["Ga", 0.1623, 0.8298, 0.0005], ["Ga", 0.0031, 0.004, 0.0032], ["Ga", 0.1683, 0.334, 0.0024], ["Ga", 0.3349, 0.6666, 0.9999], ["Ga", 0.3336, 0.1615, 0.9984], ["Ga", 0.4961, 0.4939, 0.0012], ["Ga", 0.6696, 0.8324, 0.9961], ["Ga", 0.5002, 0.9999, 0.9997], ["Ga", 0.6683, 0.3349, 0.9996], ["Ga", 0.8353, 0.6692, 0.9991], ["Ga", 0.8338, 0.1664, 0.0041], ["N", 0.1649, 0.6628, 0.0118], ["N", 0.3308, 0.9952, 0.0125], ["N", 0.1742, 0.1696, 0.0134], ["N", 0.3337, 0.5013, 0.0136], ["N", 0.5016, 0.8344, 0.0123], ["N", 0.4986, 0.3272, 0.0125], ["N", 0.6638, 0.6627, 0.0115], ["N", 0.8305, 0.9969, 0.0135], ["N", 0.6652, 0.1672, 0.0129], ["N", 0.8335, 0.4989, 0.0129], ["N", 0.9994, 0.8336, 0.0137], ["N", 0.0015, 0.3342, 0.0152], ["Ga", 0.1664, 0.6657, 0.0516], ["Ga", 0.333, 0.9995, 0.0518], ["Ga", 0.1688, 0.1676, 0.0525], ["Ga", 0.3336, 0.5008, 0.0525], ["Ga", 0.5007, 0.8338, 0.0515], ["Ga", 0.4997, 0.332, 0.0518], ["Ga", 0.6667, 0.667, 0.0513], ["Ga", 0.8317, 0.9983, 0.0524], ["Ga", 0.6656, 0.167, 0.0522], ["Ga", 0.8335, 0.4997, 0.0519], ["Ga", 0.9997, 0.8324, 0.0525], ["Ga", 0.0006, 0.3344, 0.0533], ["N", 0.0, 0.5, 0.065], ["N", 0.1667, 0.8333, 0.065], ["N", 0.0, 0.0, 0.065], ["N", 0.1667, 0.3333, 0.065], ["N", 0.3333, 0.6667, 0.065], ["N", 0.3333, 0.1667, 0.065], ["N", 0.5, 0.5, 0.065], ["N", 0.6667, 0.8333, 0.065], ["N", 0.5, 0.0, 0.065], ["N", 0.6667, 0.3333, 0.065], ["N", 0.8333, 0.6667, 0.065], ["N", 0.8333, 0.1667, 0.065], ["Ga", 0.0, 0.5, 0.1043], ["Ga", 0.1667, 0.8333, 0.1043], ["Ga", 0.0, 0.0, 0.1043], ["Ga", 0.1667, 0.3333, 0.1043], ["Ga", 0.3333, 0.6667, 0.1043], ["Ga", 0.3333, 0.1667, 0.1043], ["Ga", 0.5, 0.5, 0.1043], ["Ga", 0.6667, 0.8333, 0.1043], ["Ga", 0.5, 0.0, 0.1043], ["Ga", 0.6667, 0.3333, 0.1043], ["Ga", 0.8333, 0.6667, 0.1043], ["Ga", 0.8333, 0.1667, 0.1043], ["N", 0.1667, 0.6667, 0.1172], ["N", 0.3333, 1.0, 0.1172], ["N", 0.1667, 0.1667, 0.1172], ["N", 0.3333, 0.5, 0.1172], ["N", 0.5, 0.8333, 0.1172], ["N", 0.5, 0.3333, 0.1172], ["N", 0.6667, 0.6667, 0.1172], ["N", 0.8333, 1.0, 0.1172], ["N", 0.6667, 0.1667, 0.1172], ["N", 0.8333, 0.5, 0.1172], ["N", 0.0, 0.8333, 0.1172], ["N", 1.0, 0.3333, 0.1172], ["Ga", 0.1667, 0.6667, 0.1565], ["Ga", 0.3333, 1.0, 0.1565], ["Ga", 0.1667, 0.1667, 0.1565], ["Ga", 0.3333, 0.5, 0.1565], ["Ga", 0.5, 0.8333, 0.1565], ["Ga", 0.5, 0.3333, 0.1565], ["Ga", 0.6667, 0.6667, 0.1565], ["Ga", 0.8333, 1.0, 0.1565], ["Ga", 0.6667, 0.1667, 0.1565], ["Ga", 0.8333, 0.5, 0.1565], ["Ga", 0.0, 0.8333, 0.1565], ["Ga", 1.0, 0.3333, 0.1565], ["N", 0.0, 0.5, 0.1694], ["N", 0.1667, 0.8333, 0.1694], ["N", 0.0, 0.0, 0.1694], ["N", 0.1667, 0.3333, 0.1694], ["N", 0.3333, 0.6667, 0.1694], ["N", 0.3333, 0.1667, 0.1694], ["N", 0.5, 0.5, 0.1694], ["N", 0.6667, 0.8333, 0.1694], ["N", 0.5, 0.0, 0.1694], ["N", 0.6667, 0.3333, 0.1694], ["N", 0.8333, 0.6667, 0.1694], ["N", 0.8333, 0.1667, 0.1694], ["Ga", 0.0, 0.5, 0.2087], ["Ga", 0.1667, 0.8333, 0.2087], ["Ga", 0.0, 0.0, 0.2087], ["Ga", 0.1667, 0.3333, 0.2087], ["Ga", 0.3333, 0.6667, 0.2087], ["Ga", 0.3333, 0.1667, 0.2087], ["Ga", 0.5, 0.5, 0.2087], ["Ga", 0.6667, 0.8333, 0.2087], ["Ga", 0.5, 0.0, 0.2087], ["Ga", 0.6667, 0.3333, 0.2087], ["Ga", 0.8333, 0.6667, 0.2087], ["Ga", 0.8333, 0.1667, 0.2087], ["N", 0.1667, 0.6667, 0.2215], ["N", 0.3333, 1.0, 0.2215], ["N", 0.1667, 0.1667, 0.2215], ["N", 0.3333, 0.5, 0.2215], ["N", 0.5, 0.8333, 0.2215], ["N", 0.5, 0.3333, 0.2215], ["N", 0.6667, 0.6667, 0.2215], ["N", 0.8333, 1.0, 0.2215], ["N", 0.6667, 0.1667, 0.2215], ["N", 0.8333, 0.5, 0.2215], ["N", 0.0, 0.8333, 0.2215], ["N", 1.0, 0.3333, 0.2215], ["H", 0.3333, 1.0, 0.242], ["H", 0.1667, 0.1667, 0.242], ["H", 0.3333, 0.5, 0.242], ["H", 0.5, 0.8333, 0.242], ["H", 0.6667, 0.6667, 0.242], ["H", 0.6667, 0.1667, 0.242], ["H", 0.8333, 0.5, 0.242], ["H", 0.0, 0.8333, 0.242], ["H", 1.0, 0.3333, 0.242], ["O", 0.0527, 0.6145, 0.7341], ["O", 0.2351, 0.7518, 0.892], ["P", 0.9232, 0.8211, 0.6193], ["O", 0.5933, 0.8424, 0.9615], ["P", 0.6544, 0.3595, 0.9324], ["O", 0.6838, 0.2422, 0.8027], ["O", 0.2715, 0.6829, 0.7064], ["P", 0.7654, 0.6169, 0.7256], ["O", 0.8272, 0.2063, 0.6001], ["O", 0.897, 0.1574, 0.759], ["O", 0.1386, 0.8142, 0.9635], ["O", 0.508, 0.5364, 0.5988], ["O", 0.5138, 0.634, 0.9319], ["O", 0.7043, 0.3464, 0.5992], ["P", 0.9924, 0.2496, 0.8384], ["O", 0.532, 0.6764, 0.6397], ["O", 0.5791, 0.3408, 0.7672], ["O", 0.3399, 0.134, 0.5998], ["O", 0.9875, 0.2694, 0.9258], ["La", 0.7481, 0.3213, 0.6813], ["P", 0.9215, 0.2841, 0.7426], ["O", 0.875, 0.2513, 0.7146], ["O", 0.474, 0.9766, 0.8827], ["O", 0.5037, 0.036, 0.9628], ["P", 0.7187, 0.7884, 0.7091], ["O", 0.3952, 0.8976, 0.6775], ["P", 0.0066, 0.728, 0.9464], ["O", 0.7722, 0.3985, 0.9141], ["O", 0.7289, 0.9105, 0.7219], ["P", 0.477, 0.0511, 0.6634], ["O", 0.9528, 0.925, 0.8643], ["O", 0.6753, 0.3518, 0.9626], ["O", 0.5042, 0.3303, 0.8099], ["O", 0.385, 0.4104, 0.773], ["P", 0.5059, 0.667, 0.6086], ["O", 0.9964, 0.4457, 0.9626], ["O", 0.1085, 0.1646, 0.7792], ["P", 0.4227, 0.0806, 0.9443], ["O", 0.3625, 0.0149, 0.6401], ["O", 0.0982, 0.944, 0.7597], ["P", 0.1485, 0.3222, 0.6304], ["O", 0.2792, 0.4339, 0.6414], ["O", 0.9553, 0.3524, 0.8499], ["O", 0.9417, 0.1115, 0.8898], ["P", 0.9985, 0.3112, 0.9565], ["O", 0.8373, 0.6681, 0.8808], ["La", 0.9871, 0.5697, 0.8794], ["O", 0.2262, 0.8704, 0.5996], ["O", 0.0084, 0.7397, 0.8451], ["P", 0.4381, 0.3192, 0.7808], ["O", 0.8358, 0.3554, 0.6402], ["O", 0.0631, 0.5929, 0.7837], ["O", 0.8668, 0.1842, 0.9677], ["P", 0.3201, 0.851, 0.7053], ["O", 0.0221, 0.6519, 0.9238], ["O", 0.3408, 0.6593, 0.9623], ["O", 0.6292, 0.8019, 0.5976], ["P", 0.9178, 0.9245, 0.9505], ["O", 0.7918, 0.8104, 0.6371], ["O", 0.7664, 0.5051, 0.802], ["P", 0.8521, 0.9879, 0.8677], ["O", 0.332, 0.9606, 0.9246], ["O", 0.3689, 0.6625, 0.6013], ["O", 0.7904, 0.7394, 0.8331], ["P", 0.6558, 0.3556, 0.7976], ["O", 0.1538, 0.7979, 0.6992], ["O", 0.8498, 0.7626, 0.7078], ["O", 0.6727, 0.5628, 0.6582], ["O", 0.8651, 0.0865, 0.8441], ["P", 0.1097, 0.6385, 0.7042], ["O", 0.8853, 0.6355, 0.9652], ["P", 0.9539, 0.1191, 0.7865], ["O", 0.8667, 0.9692, 0.7916], ["O", 0.9712, 0.4691, 0.5993], ["O", 0.8592, 0.9927, 0.9317], ["O", 0.5969, 0.4648, 0.9277], ["O", 0.629, 0.6371, 0.7236], ["O", 0.7128, 0.8873, 0.8768], ["O", 0.1281, 0.2606, 0.8423], ["P", 0.4577, 0.4684, 0.9356], ["O", 0.6157, 0.0792, 0.654], ["La", 0.9297, 0.7539, 0.7956], ["O", 0.0211, 0.2254, 0.6446], ["P", 0.0239, 0.5141, 0.7589], ["O", 0.8673, 0.3821, 0.7561], ["O", 0.136, 0.325, 0.9659], ["P", 0.4716, 0.739, 0.9446], ["O", 0.0808, 0.4121, 0.7485], ["O", 0.0398, 0.0356, 0.9663], ["O", 0.7281, 0.1099, 0.9144], ["O", 0.1364, 0.9886, 0.8086], ["P", 0.834, 0.3425, 0.6102], ["P", 0.3705, 0.874, 0.9005], ["O", 0.662, 0.7718, 0.6794], ["O", 0.5237, 0.207, 0.9257], ["P", 0.863, 0.1199, 0.915], ["P", 0.6711, 0.692, 0.6535], ["O", 0.016, 0.5276, 0.686], ["O", 0.9649, 0.9532, 0.6016], ["O", 0.8071, 0.8237, 0.9697], ["O", 0.444, 0.808, 0.9208], ["O", 0.7499, 0.4935, 0.7106], ["O", 0.3275, 0.1562, 0.7757], ["O", 0.9556, 0.2325, 0.8052], ["O", 0.8249, 0.6414, 0.7529], ["O", 0.8511, 0.6909, 0.6004], ["O", 0.1448, 0.3018, 0.5998], ["P", 0.8874, 0.7591, 0.856], ["P", 0.3533, 0.0078, 0.6088], ["O", 0.4458, 0.4463, 0.9661], ["O", 0.3366, 0.3799, 0.9193], ["O", 0.9681, 0.8406, 0.9331], ["O", 0.488, 0.0163, 0.5984], ["O", 0.337, 0.1272, 0.961], ["P", 0.1668, 0.0518, 0.7811], ["O", 0.0276, 0.8279, 0.638], ["O", 0.4841, 0.1627, 0.6813], ["O", 0.3872, 0.9363, 0.7284]]}, "definitions": "The barrier for holes is the channel's valence edge less the insulator's, and that for electrons is the insulator's conduction edge less the channel's. By our own rule, the glass's valence edge passes over one filled level for every 20 anions, which in oxides usually puts it 0.2 to 0.7 eV under the highest, and with nitrogen can put it further. Its conduction edge passes over up to as many empty levels that are spread over fewer than ten atoms.", "run_times": ["r²SCAN and HSE06 on the channel's crystal (4 atoms): 11 s on 16 vCPUs (Intel Xeon).", "melt, quench and vibrations of the glass with PET-MAD, 6 runs (109 atoms): 1,582 to 3,627 s each on 4 vCPUs (AMD EPYC).", "r²SCAN relaxation of the glass in the DFT code, 6 runs (109 atoms): 420 to 854 s each on 16 vCPUs (AMD EPYC, Intel Xeon).", "levels of the glass in the DFT code, once with HSE06 and twice with dielectric-dependent PBE0, 6 runs (109 atoms): 390 to 1,161 s each on 16 vCPUs (Intel Xeon).", "melt and quench of the insulator on the channel with PET-MAD, 10 runs (286 atoms): 1,241 to 1,899 s each on 16 vCPUs (AMD EPYC).", "r²SCAN relaxation of the stack in the DFT code, 10 runs (376 atoms): 629 to 1,102 s each on 16 vCPUs (Intel Xeon)."]}